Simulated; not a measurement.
{"step": "CHNH2* → CHNH* + H*", "face": "PtSi(011)", "about": "Part of a network of reactions for the thermal atomic layer deposition of PtSi on itself. The slab was cut from the crystal at rev-vdW-DF2's lattice (a = 5.657, b = 3.626, c = 5.967 Å), and is 8.2 Å thick, with its lowest 50% of atoms held and Si outermost. In rev-vdW-DF2 it had the lowest surface energy of 37 endings of 9 low-index faces that aren't polar, each in its smallest cell, at chemical potentials midway between those of the film's equilibria with its two neighbouring solids. In rev-vdW-DF2's tests of this slab with Cl, CO and an adatom, a finer k-mesh than the energies' moved an energy of adsorption by up to 0.02 eV (1.4%), and more held layers by 0.11 eV (9.7%), where the percentages are of those energies' mean size.", "method": "Plane-wave PAW DFT in our DFT code. rev-vdW-DF2 made the structures and vibrations, from starts that learned potentials proposed, and r²SCAN+rVV10, optB88-vdW and RPBE are single points on those structures. optB88-vdW is close kin to rev-vdW-DF2, so their agreement shows little, and RPBE has no dispersion, so it binds large fragments too weakly. A star marks what is adsorbed. Each fragment is alone in its cell on a clean face, where a film that grows is crowded and rough. Energies are electronic, with no zero-point energy unless they say so. The slab is Pt48Si48, with its lowest 48 atoms held, in a cell of 1.58 nm² by 25 Å, with a dipole correction. Its k-mesh is 2×2 shifted for structures and 2×2 shifted for energies, which are extrapolated from a Gaussian smearing of 0.2 eV. Each energy had a search for lower electronic states. rev-vdW-DF2's also tested for a magnet, and the other methods have spin only where it found one. Wavenumbers are with the slab held still, so by the reduced mass the stretch of a bond to one of its atoms is too low, by up to about half where that atom is much the lighter. Reactants and products are each at their lowest found, and apart, from runs that aren't among those timed here. Atoms count as bonded within 1.22 times the sum of their covalent radii plus 0.1 Å, and hollows of different stacking aren't told apart.", "search": "The learned potential PET-MAD began 18 scans and 40 guesses with the bonds half made, and refined the lowest, which it also tried at 24 other places. Another learned potential climbed from 32 copies of the lowest tops. DFT tried 2 of the lowest paths, and a lower one may exist. Moves between sites and conformers are taken to be faster than the step. One calculator jumped between all these structures, which is the likely cause of any warning on its trajectory's energy.", "known_errors": ["Against 15 barriers of small molecules on Ru, Rh, Ir and NiAl, derived from measurements (three are those of functionals that match molecular beams, one of them RPBE), the mean absolute error was 0.41 eV (46% of the mean size) in rev-vdW-DF2, 0.50 (55%) in r²SCAN+rVV10, 0.35 (39%) in optB88-vdW and 0.16 (18%) in RPBE. On average rev-vdW-DF2 put the 7 from the gas 0.56 eV (77%) too low, the 5 splittings on the surface 0.29 eV (31%) too low and the 3 recombinations 0.28 eV (22%) too high. In rev-vdW-DF2, 29 differences between them of over 0.2 eV (0.87 on average) were 58% off, and 86% had the right sign. So rev-vdW-DF2 missed our pass mark (0.2 eV and 25%, with differences under 50% off and 85% right in sign). RPBE met it. Trends between faces are barely tested. No measured case had a halogen, a precursor or a large ligand, or was on Mo or a silicide.", "A random 162 steps were searched again on PET-MAD alone, about three times as hard and from another seed. In rev-vdW-DF2 its top was over 0.1 eV lower (about 14% of a typical barrier) in 24, and that much higher in 11. Only 10 of the lower ones were converged saddles that lead to the products, and those were at most 0.5 eV lower.", "As a test of the program alone, VASP made r²SCAN+rVV10 single points on the same structures for 1099 steps of smaller fragments without spin. Its barriers differed from our DFT code's by a mean 0.004 eV (0.6% of their mean size), and by at most 0.03."], "outcome": "The top is a saddle that was converged on DFT's forces, with a negative curvature along its mode. DFT relaxations from its two sides gave the structures before and after it. Those could stop at 0.05 eV/Å, so either may be a shelf and no true minimum.", "top_above_the_reactants_eV": {"rev-vdW-DF2": 0.85, "r²SCAN+rVV10": 0.87, "optB88-vdW": 0.85, "RPBE": 0.77, "range": "0.10 eV, 12% of their mean size (0.02 eV without RPBE)"}, "reaction_energy_eV": {"rev-vdW-DF2": -0.18, "r²SCAN+rVV10": -0.34, "optB88-vdW": -0.16, "RPBE": -0.1, "range": "0.24 eV, 123% of their mean size (0.18 eV without RPBE)", "signs": "agree"}, "rates": {"about": "By transition-state theory, at kT/h over the highest in free energy of the top and the two sides, with no tunnelling, diffusion or count of equivalent paths. Where two fragments meet, a constant is per site, and is to be multiplied by both coverages. The adsorbate's atoms vibrate harmonically on a rigid slab, with imaginary modes and those under 50 cm⁻¹ raised to that, which understates the entropy of what is loosely bound.", "°C": [200, 300, 400], "forward": {"rev-vdW-DF2_zero_point_change_to_the_top_eV": -0.2, "rev-vdW-DF2_prefactor_over_the_top_at_300_°C_per_s": "3.4e+12", "log10_rate_constant_per_s": {"rev-vdW-DF2": [5.5, 6.8, 7.7], "r²SCAN+rVV10": [5.4, 6.7, 7.6], "optB88-vdW": [5.6, 6.8, 7.7], "RPBE": [6.4, 7.5, 8.3], "range": [1.0, 0.8, 0.7], "range_without_RPBE": [0.2, 0.1, 0.1]}}, "backward": {"rev-vdW-DF2_zero_point_change_to_the_top_eV": -0.07, "rev-vdW-DF2_prefactor_over_the_top_at_300_°C_per_s": "2.9e+13", "log10_rate_constant_per_s": {"rev-vdW-DF2": [3.1, 5.0, 6.3], "r²SCAN+rVV10": [1.4, 3.5, 5.0], "optB88-vdW": [3.4, 5.2, 6.5], "RPBE": [4.8, 6.4, 7.5], "range": [3.4, 2.9, 2.5], "range_without_RPBE": [2.0, 1.7, 1.5]}}}, "in_rev-vdW-DF2": {"apart": {"CHNH2*": "C to 1 Si", "CHNH*": "C to 1 Pt and 1 Si; N to 1 Si", "H*": "H to 1 Si"}, "along_the_path": {"before": {"eV_against_the_top_on_the_structures_mesh": -0.82, "parting_N3–H5_Å": 1.03, "bonded": "C to 1 Si"}, "top": {"eV_against_the_top_on_the_structures_mesh": 0.0, "parting_N3–H5_Å": 1.49, "bonded": "C to 1 Si; H to 1 Si"}, "after": {"eV_against_the_top_on_the_structures_mesh": -0.69, "parting_N3–H5_Å": 3.25, "bonded": "C to 1 Si; H to 1 Si"}}, "at_the_top": {"bonds_to_the_slab_Å": {"C1–Si(s)": [1.9], "H5–Si(s)": [1.7]}, "own_bonds_Å": {"C1–H2": 1.1, "C1–N3": 1.29, "N3–H4": 1.03}, "bader_charge_e": -0.65, "bader_charges_e": {"C1": 0.02, "H2": 0.06, "N3": -1.06, "H4": 0.37, "H5": -0.04}, "work_function_eV": {"clean": 5.07, "with_it": 4.52}, "largest_move_of_a_slab_atom_Å": 0.11, "wavenumbers_cm-1": "1211i 77 159 228 363 526 584 817 968 1093 1212 1309 1508 2925 3336", "structure_Å": "C1 0.00 0.00 1.77; H2 0.59 0.69 2.40; N3 -0.59 -1.02 2.31; H4 -0.43 -1.16 3.31; H5 -0.84 -2.25 1.51; Si(s) 0.07 0.26 -0.11; Si(s) -1.06 -3.05 0.02"}}, "run_times": ["a search for a fragment's poses with the learned potential PET-MAD (101 atoms): 200 s on 16 vCPUs (AMD EPYC).", "a search for a step's saddles with the learned potential PET-MAD (101 atoms): 902 s on 16 vCPUs (AMD EPYC).", "rev-vdW-DF2 search for a saddle and its ends in our DFT code, with the learned potential PET-MAD choosing the steps, 2 runs (101 atoms): 625 to 2,174 s each on 16 vCPUs (AMD EPYC, Intel Xeon).", "rev-vdW-DF2 relaxation of a slab in our DFT code (96 atoms): 43 s on 16 vCPUs (AMD EPYC).", "rev-vdW-DF2 single point on a slab in our DFT code, with a search for lower electronic states, 3 runs (96 to 101 atoms): 25 to 687 s each on 16 vCPUs (AMD EPYC).", "r²SCAN+rVV10 single point on a slab in our DFT code, with a search for lower electronic states, 2 runs (96 to 101 atoms): 137 to 141 s each on 16 vCPUs (AMD EPYC).", "optB88-vdW single point on a slab in our DFT code, with a search for lower electronic states, 2 runs (96 to 101 atoms): 42 to 53 s each on 16 vCPUs (AMD EPYC).", "RPBE single point on a slab in our DFT code, with a search for lower electronic states, 2 runs (96 to 101 atoms): 25 to 34 s each on 16 vCPUs (AMD EPYC).", "searches for saddles and their ends with a learned potential, and not DFT (101 atoms): 7 s on one shared H100.", "rev-vdW-DF2 force constants of an adsorbate by finite differences in our DFT code (101 atoms): 2,165 s on 16 vCPUs (Intel Xeon)."]}